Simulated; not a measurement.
{"material": "amorphous Si₀.₉Al₀.₁O₁.₉₅ on InAs", "family": "amorphous insulators on silicon, germanium and other cubic channels", "design": {"channel": "InAs", "host": "Si", "guest": "Al", "share": 0.1, "nitrogen": 0}, "what": "one periodic stack of amorphous Si₀.₉Al₀.₁O₁.₉₅ and InAs(001), with two interfaces", "formula": "Al6In48As40O127Si53", "method": "A stack is periodic, with two abrupt interfaces on InAs(001), and has no native oxide, interlayer, hydrogen or fixed charge. Both of the channel's faces end in In. The insulator has just enough extra anions to take the electrons of the faces' cut bonds. The insulator was melted and quenched between the faces by the learned potential PET-MAD, with every mass set to 25 u, under restraints that keep the channel whole, its back bonds free of anions, the anions apart and the film unpolarised. Then r²SCAN relaxed it for up to about eight steps at one k-point, with the channel's inner planes held, and lined up the two sides by the potentials at their atoms. The insulator's edges are medians over 6 cells of the glass alone, which PET-MAD quenched and r²SCAN relaxed. They are from PBE0 with 1/ε∞ of exact exchange, in one snapshot of PET-MAD's zero-point and 300 K vibrations. The channel's edges are HSE06's at r²SCAN's lattice, with the valence edge raised as spin–orbit coupling raises r²SCAN's. The code is our DFT code, but for the channel's lattice and spin–orbit shift and the glass's ε∞, which are VASP's.", "check_against_measurements": {"summary": "This method failed its check, against internal photoemission from one group on 12 channels and photoemission from seven groups on silicon. Between channels, a change in the insulator's conduction edge over the channel's valence edge was 0.68 eV off (root mean square), where 0.5 was allowed and predicting no change gives 0.70. A change of insulator was 0.69 eV off for electrons, against 0.64, and 0.87 for holes, against 0.92. Without silica, both were about twice as far off as predicting no change. Against internal photoemission, the conduction edges of insulators other than silica lay 0.5 eV too low on silicon, on average, and 0.5 eV too high on germanium. Barriers for holes were 0.7 eV too high on average, and Al₂O₃'s and HfO₂'s on silicon 0.9 to 2.3 eV too high. Nine of the alloy channels weren't compared, SiGe among them. The channel's gap, which the barrier for electrons subtracts, is unchecked, as are the density, the permittivity and the bonds.", "properties": {}}, "caveats": ["The potential feels no long-range field, and it sets where the ions near the interface end up, and so the interface's dipole. Melting eight pairs again in r²SCAN moved their mean barriers by up to 0.7 eV, and the standard errors leave that out.", "A stack has a gap if r²SCAN gives it over 0.3 eV at its one k-point. The others are averaged in, and the mean is unsound if they are the majority.", "By our own rule, a cell is partly crystallised if its cations' strongest Bragg peak is over half a perfect crystal's. Glassy ones have 0.15 to 0.4 of it, and some lie between.", "The hybrid's gaps of these glasses can miss those of real films by about 2 eV either way. Silica's is 9.9 eV against a measured 8.9 (Afanas'ev and Stesmans, 2000)."], "this_stack": {"electron_barrier_ev": 4.72, "hole_barrier_ev": 4.358, "r2scan_gap_at_one_k_point_ev": 1.181}, "mean_of_all_stacks": {"electron_barrier_ev": 5.261, "hole_barrier_ev": 3.821, "percent_with_a_gap": 100.0}, "partly_crystallised": false, "strongest_bragg_peak_of_the_cations": 0.154, "mean_atom_of_the_channel_faces": {"bonds_to_insulator_anions": 2.25, "bonds_to_insulator_cations": 0.125, "bonds_along_the_face": 0.0, "share_with_under_four_bonds": 0.0}, "largest_force_left_ev_angstrom": 0.025, "quench_ps": 13.8, "structure_from_learned_potential": {"lattice_angstrom": [[12.219, 0.0, 0.0], [0.0, 12.219, 0.0], [0.0, 0.0, 34.862]], "sites_fractional": [["In", 0.0056, 0.0079, 0.4365], ["In", 0.2335, 0.2412, 0.4468], ["In", 0.9808, 0.4777, 0.4371], ["In", 0.2686, 0.804, 0.4401], ["In", 0.4984, 0.0717, 0.4359], ["In", 0.7351, 0.2513, 0.4401], ["In", 0.5102, 0.5331, 0.4415], ["In", 0.7405, 0.7716, 0.4252], ["As", 0.121, 0.3679, 0.3953], ["As", 0.3609, 0.1541, 0.3884], ["As", 0.129, 0.8886, 0.3911], ["As", 0.3678, 0.6411, 0.3995], ["As", 0.6228, 0.3916, 0.3971], ["As", 0.8732, 0.1344, 0.3966], ["As", 0.6078, 0.9046, 0.3932], ["As", 0.8729, 0.6273, 0.3945], ["In", 0.0002, 0.2491, 0.3501], ["In", 0.2562, 0.0074, 0.3483], ["In", 0.0034, 0.7524, 0.351], ["In", 0.248, 0.5019, 0.3534], ["In", 0.5074, 0.2624, 0.3497], ["In", 0.7537, 0.0059, 0.3508], ["In", 0.5006, 0.7537, 0.3519], ["In", 0.7504, 0.5024, 0.35], ["As", 0.125, 0.125, 0.3067], ["As", 0.375, 0.375, 0.3067], ["As", 0.125, 0.625, 0.3067], ["As", 0.375, 0.875, 0.3067], ["As", 0.625, 0.125, 0.3067], ["As", 0.875, 0.375, 0.3067], ["As", 0.625, 0.625, 0.3067], ["As", 0.875, 0.875, 0.3067], ["In", 0.0, 0.0, 0.2629], ["In", 0.25, 0.25, 0.2629], ["In", 0.0, 0.5, 0.2629], ["In", 0.25, 0.75, 0.2629], ["In", 0.5, 0.0, 0.2629], ["In", 0.75, 0.25, 0.2629], ["In", 0.5, 0.5, 0.2629], ["In", 0.75, 0.75, 0.2629], ["As", 0.125, 0.375, 0.2191], ["As", 0.375, 0.125, 0.2191], ["As", 0.125, 0.875, 0.2191], ["As", 0.375, 0.625, 0.2191], ["As", 0.625, 0.375, 0.2191], ["As", 0.875, 0.125, 0.2191], ["As", 0.625, 0.875, 0.2191], ["As", 0.875, 0.625, 0.2191], ["In", 0.0, 0.25, 0.1752], ["In", 0.25, 0.0, 0.1752], ["In", 0.0, 0.75, 0.1752], ["In", 0.25, 0.5, 0.1752], ["In", 0.5, 0.25, 0.1752], ["In", 0.75, 0.0, 0.1752], ["In", 0.5, 0.75, 0.1752], ["In", 0.75, 0.5, 0.1752], ["As", 0.125, 0.125, 0.1314], ["As", 0.375, 0.375, 0.1314], ["As", 0.125, 0.625, 0.1314], ["As", 0.375, 0.875, 0.1314], ["As", 0.625, 0.125, 0.1314], ["As", 0.875, 0.375, 0.1314], ["As", 0.625, 0.625, 0.1314], ["As", 0.875, 0.875, 0.1314], ["In", 0.0012, 0.9941, 0.0868], ["In", 0.2444, 0.2554, 0.0883], ["In", 0.0029, 0.4969, 0.0892], ["In", 0.2374, 0.7622, 0.088], ["In", 0.491, 0.0094, 0.0893], ["In", 0.7537, 0.2447, 0.0866], ["In", 0.5055, 0.4943, 0.0916], ["In", 0.7488, 0.7513, 0.0865], ["As", 0.1394, 0.3927, 0.0452], ["As", 0.3649, 0.1296, 0.043], ["As", 0.1133, 0.8628, 0.0352], ["As", 0.3671, 0.6184, 0.0545], ["As", 0.6239, 0.3796, 0.0456], ["As", 0.8806, 0.1183, 0.0447], ["As", 0.6086, 0.8785, 0.0481], ["As", 0.8738, 0.6119, 0.0441], ["In", 0.9947, 0.283, 0.0069], ["In", 0.2162, 0.0272, 1.0], ["In", 0.0107, 0.6926, 0.9933], ["In", 0.2792, 0.5291, 0.9953], ["In", 0.4812, 0.2741, 0.0042], ["In", 0.7318, 0.9981, 0.0035], ["In", 0.4909, 0.7268, 0.01], ["In", 0.7586, 0.4815, 0.9978], ["O", 0.427, 0.8708, 0.8491], ["O", 0.2011, 0.5987, 0.7475], ["O", 0.1099, 0.7624, 0.7828], ["O", 0.213, 0.0625, 0.7309], ["O", 0.0073, 0.2843, 0.8122], ["Si", 0.1262, 0.0991, 0.5146], ["O", 0.4244, 0.7979, 0.7214], ["O", 0.0501, 0.5262, 0.9007], ["O", 0.7518, 0.2683, 0.9156], ["O", 0.7745, 0.6, 0.7757], ["Si", 0.458, 0.0299, 0.785], ["O", 0.5312, 0.9635, 0.7542], ["O", 0.718, 0.7357, 0.9095], ["Si", 0.759, 0.1669, 0.5544], ["Si", 0.6543, 0.2932, 0.7941], ["Si", 0.4577, 0.2548, 0.5925], ["Si", 0.3525, 0.7641, 0.8428], ["O", 0.5478, 0.9258, 0.5795], ["Si", 0.125, 0.3417, 0.5277], ["Si", 0.1123, 0.093, 0.88], ["O", 0.2426, 0.074, 0.8792], ["O", 0.1611, 0.78, 0.483], ["Al", 0.6537, 0.6551, 0.791], ["Si", 0.0654, 0.1699, 0.8012], ["O", 0.6993, 0.8981, 0.9574], ["O", 0.3284, 0.9536, 0.6822], ["Si", 0.4666, 0.4466, 0.536], ["O", 0.5555, 0.2949, 0.9533], ["O", 0.3668, 0.288, 0.6233], ["Si", 0.9379, 0.9863, 0.5581], ["Si", 0.5036, 0.9675, 0.8637], ["O", 0.0029, 0.9646, 0.5957], ["Si", 0.1367, 0.7145, 0.8248], ["O", 0.1131, 0.1204, 0.4678], ["O", 0.2689, 0.1743, 0.6739], ["O", 0.8188, 0.3175, 0.989], ["Al", 0.732, 0.1819, 0.8689], ["O", 0.2345, 0.0234, 0.5215], ["Si", 0.6097, 0.2849, 0.9127], ["O", 0.3403, 0.7494, 0.6522], ["O", 0.1996, 0.175, 0.7952], ["O", 0.0298, 0.6947, 0.8513], ["O", 0.5084, 0.571, 0.9157], ["O", 0.6202, 0.8642, 0.6934], ["Si", 0.2836, 0.7442, 0.6088], ["O", 0.1305, 0.0108, 0.6608], ["Al", 0.0811, 0.9058, 0.6308], ["Al", 0.4971, 0.2428, 0.7386], ["O", 0.1302, 0.4244, 0.7816], ["O", 0.8207, 0.8564, 0.8565], ["O", 0.8023, 0.2364, 0.517], ["O", 0.453, 0.1242, 0.5844], ["Si", 0.2353, 0.5467, 0.5588], ["Si", 0.7382, 0.8514, 0.6713], ["O", 0.7007, 0.1379, 0.9739], ["O", 0.8444, 0.0758, 0.5664], ["O", 0.3291, 0.2072, 0.9308], ["Si", 0.8381, 0.9768, 0.8399], ["Si", 0.7907, 0.2213, 0.9584], ["Si", 0.4368, 0.6806, 0.9223], ["O", 0.7645, 0.5383, 0.944], ["O", 0.7655, 0.2541, 0.5896], ["Si", 0.5461, 0.8495, 0.7308], ["O", 0.4721, 0.3836, 0.7478], ["Si", 0.7004, 0.8038, 0.8663], ["O", 0.4704, 0.2189, 0.6909], ["O", 0.9069, 0.8866, 0.4607], ["Al", 0.4471, 0.667, 0.7591], ["O", 0.7934, 0.4367, 0.5417], ["O", 0.3615, 0.5252, 0.5441], ["O", 0.6309, 0.1378, 0.4606], ["O", 0.6232, 0.9113, 0.8736], ["Si", 0.7738, 0.092, 0.6815], ["Si", 0.4913, 0.4695, 0.8863], ["O", 0.0181, 0.7028, 0.7192], ["O", 0.0006, 0.3955, 0.9609], ["Si", 0.22, 0.5202, 0.7847], ["O", 0.3432, 0.3883, 0.6883], ["O", 0.6398, 0.1103, 0.5498], ["O", 0.1829, 0.8254, 0.6102], ["Si", 0.0305, 0.1331, 0.9387], ["O", 0.9907, 0.3619, 0.5262], ["O", 0.8508, 0.9881, 0.7962], ["O", 0.5616, 0.7148, 0.6009], ["O", 0.1562, 0.6234, 0.5332], ["Si", 0.4406, 0.4579, 0.7094], ["O", 0.3743, 0.6656, 0.9638], ["Al", 0.9174, 0.0221, 0.7522], ["O", 0.571, 0.277, 0.6155], ["Si", 0.322, 0.8225, 0.69], ["O", 0.4449, 0.0333, 0.8981], ["O", 0.9103, 0.7061, 0.9467], ["Si", 0.3456, 0.0283, 0.4961], ["Si", 0.2327, 0.0501, 0.6843], ["O", 0.1359, 0.211, 0.5395], ["Si", 0.7961, 0.4831, 0.7557], ["O", 0.9052, 0.1578, 0.9491], ["O", 0.7368, 0.7902, 0.6307], ["O", 0.0108, 0.1188, 0.7648], ["O", 0.5976, 0.1793, 0.8858], ["O", 0.5213, 0.0439, 0.8251], ["O", 0.7295, 0.1972, 0.6613], ["Si", 0.3191, 0.3398, 0.9343], ["O", 0.3601, 0.9378, 0.4618], ["O", 0.7349, 0.2404, 0.8251], ["O", 0.3398, 0.4693, 0.7897], ["O", 0.5533, 0.7675, 0.528], ["O", 0.9746, 0.4886, 0.8314], ["Si", 0.9549, 0.8108, 0.7018], ["O", 0.5777, 0.4812, 0.5609], ["O", 0.8735, 0.8834, 0.5393], ["O", 0.8591, 0.6042, 0.8802], ["Si", 0.9817, 0.5769, 0.8651], ["O", 0.0512, 0.0187, 0.9141], ["O", 0.5952, 0.6848, 0.4567], ["Si", 0.6405, 0.7111, 0.4994], ["Si", 0.6431, 0.7851, 0.9483], ["O", 0.4576, 0.0112, 0.5208], ["O", 0.2521, 0.6165, 0.5985], ["Si", 0.4715, 0.4561, 0.8002], ["Si", 0.5269, 0.0432, 0.5584], ["Si", 0.3297, 0.0789, 0.9152], ["O", 0.2232, 0.7965, 0.8447], ["O", 0.9732, 0.9106, 0.731], ["O", 0.1851, 0.3556, 0.4872], ["Si", 0.6771, 0.4878, 0.6754], ["O", 0.0955, 0.1436, 0.9792], ["O", 0.6021, 0.3983, 0.8894], ["O", 0.1755, 0.4254, 0.5601], ["O", 0.6381, 0.6955, 0.9822], ["O", 0.1915, 0.5932, 0.8224], ["Si", 0.6773, 0.677, 0.6185], ["O", 0.9647, 0.7159, 0.5067], ["O", 0.4951, 0.4485, 0.4912], ["Si", 0.0055, 0.4094, 0.7959], ["O", 0.7646, 0.9804, 0.6594], ["O", 0.3307, 0.9891, 0.7901], ["Si", 0.273, 0.0954, 0.7692], ["O", 0.4429, 0.3243, 0.5535], ["O", 0.5825, 0.7493, 0.7589], ["O", 0.2006, 0.3988, 0.9324], ["O", 0.7518, 0.7845, 0.4895], ["O", 0.3575, 0.3788, 0.978], ["O", 0.053, 0.0863, 0.8388], ["O", 0.7266, 0.4036, 0.6435], ["O", 0.8193, 0.07, 0.8698], ["O", 0.5408, 0.5638, 0.7823], ["O", 0.7416, 0.6012, 0.5879], ["O", 0.4128, 0.5805, 0.7212], ["Si", 0.696, 0.2856, 0.6267], ["O", 0.762, 0.4881, 0.7107], ["O", 0.0164, 0.032, 0.5238], ["Si", 0.1354, 0.7127, 0.7402], ["O", 0.3909, 0.393, 0.9009], ["O", 0.6167, 0.2063, 0.7614], ["O", 0.6583, 0.7211, 0.8352], ["O", 0.0814, 0.2074, 0.9035], ["O", 0.6669, 0.6096, 0.658], ["O", 0.2149, 0.7913, 0.7149], ["O", 0.3675, 0.6977, 0.8837], ["O", 0.08, 0.5803, 0.4649], ["O", 0.5537, 0.4502, 0.6847], ["O", 0.6925, 0.6005, 0.5151], ["O", 0.4057, 0.1477, 0.7649], ["O", 0.5185, 0.7866, 0.9301], ["O", 0.9919, 0.8302, 0.659], ["O", 0.8198, 0.795, 0.7012], ["O", 0.4642, 0.5096, 0.8443], ["Si", 0.3628, 0.2665, 0.669], ["Si", 0.5068, 0.8002, 0.571], ["Si", 0.7007, 0.5251, 0.5524], ["O", 0.5409, 0.3456, 0.8124], ["O", 0.3586, 0.1483, 0.4764], ["Si", 0.0918, 0.6747, 0.4962], ["Si", 0.8222, 0.6373, 0.9229], ["O", 0.9209, 0.4381, 0.7616], ["O", 0.2952, 0.0019, 0.9501], ["O", 0.7174, 0.3949, 0.7754], ["O", 0.3826, 0.7135, 0.8014], ["Si", 0.8836, 0.8185, 0.4995], ["O", 0.3769, 0.7859, 0.5773], ["Si", 0.8639, 0.3573, 0.5138], ["O", 0.1279, 0.5734, 0.9693], ["O", 0.8545, 0.3819, 0.4676], ["O", 0.822, 0.0927, 0.7223], ["Si", 0.0889, 0.4689, 0.9399]]}, "structure_after_r2scan": {"lattice_angstrom": [[12.219, 0.0, 0.0], [0.0, 12.219, 0.0], [0.0, 0.0, 34.862]], "sites_fractional": [["In", 0.0111, 0.9952, 0.4388], ["In", 0.2473, 0.2299, 0.4461], ["In", 0.9865, 0.4712, 0.4363], ["In", 0.2726, 0.7902, 0.4394], ["In", 0.5077, 0.07, 0.435], ["In", 0.7467, 0.2471, 0.4389], ["In", 0.5175, 0.5227, 0.4403], ["In", 0.7523, 0.7713, 0.4259], ["As", 0.1267, 0.36, 0.3957], ["As", 0.3677, 0.1499, 0.3873], ["As", 0.1323, 0.8807, 0.3917], ["As", 0.3724, 0.6321, 0.3991], ["As", 0.631, 0.386, 0.3962], ["As", 0.8817, 0.1253, 0.3973], ["As", 0.6122, 0.8991, 0.3948], ["As", 0.8771, 0.623, 0.3949], ["In", 0.0009, 0.2482, 0.3504], ["In", 0.2544, 0.0053, 0.3489], ["In", 0.0032, 0.7506, 0.3512], ["In", 0.2464, 0.4991, 0.3539], ["In", 0.5102, 0.2638, 0.3492], ["In", 0.7537, 0.0043, 0.3514], ["In", 0.5011, 0.7521, 0.3526], ["In", 0.7525, 0.5039, 0.3498], ["As", 0.125, 0.125, 0.3067], ["As", 0.375, 0.375, 0.3067], ["As", 0.125, 0.625, 0.3067], ["As", 0.375, 0.875, 0.3067], ["As", 0.625, 0.125, 0.3067], ["As", 0.875, 0.375, 0.3067], ["As", 0.625, 0.625, 0.3067], ["As", 0.875, 0.875, 0.3067], ["In", 0.0, 0.0, 0.2629], ["In", 0.25, 0.25, 0.2629], ["In", 0.0, 0.5, 0.2629], ["In", 0.25, 0.75, 0.2629], ["In", 0.5, 0.0, 0.2629], ["In", 0.75, 0.25, 0.2629], ["In", 0.5, 0.5, 0.2629], ["In", 0.75, 0.75, 0.2629], ["As", 0.125, 0.375, 0.2191], ["As", 0.375, 0.125, 0.2191], ["As", 0.125, 0.875, 0.2191], ["As", 0.375, 0.625, 0.2191], ["As", 0.625, 0.375, 0.2191], ["As", 0.875, 0.125, 0.2191], ["As", 0.625, 0.875, 0.2191], ["As", 0.875, 0.625, 0.2191], ["In", 0.0, 0.25, 0.1752], ["In", 0.25, 0.0, 0.1752], ["In", 0.0, 0.75, 0.1752], ["In", 0.25, 0.5, 0.1752], ["In", 0.5, 0.25, 0.1752], ["In", 0.75, 0.0, 0.1752], ["In", 0.5, 0.75, 0.1752], ["In", 0.75, 0.5, 0.1752], ["As", 0.125, 0.125, 0.1314], ["As", 0.375, 0.375, 0.1314], ["As", 0.125, 0.625, 0.1314], ["As", 0.375, 0.875, 0.1314], ["As", 0.625, 0.125, 0.1314], ["As", 0.875, 0.375, 0.1314], ["As", 0.625, 0.625, 0.1314], ["As", 0.875, 0.875, 0.1314], ["In", 0.0037, 0.9918, 0.0861], ["In", 0.248, 0.2525, 0.0876], ["In", 0.0048, 0.4956, 0.0881], ["In", 0.2398, 0.7594, 0.0873], ["In", 0.494, 0.0055, 0.0886], ["In", 0.7567, 0.2411, 0.0865], ["In", 0.5084, 0.491, 0.0907], ["In", 0.7508, 0.7486, 0.086], ["As", 0.1416, 0.3888, 0.0439], ["As", 0.3685, 0.1255, 0.0418], ["As", 0.1149, 0.8575, 0.0337], ["As", 0.3665, 0.6117, 0.0532], ["As", 0.6272, 0.3748, 0.0439], ["As", 0.8811, 0.1135, 0.0429], ["As", 0.608, 0.8716, 0.0461], ["As", 0.8746, 0.6089, 0.042], ["In", 0.9975, 0.2754, 0.0055], ["In", 0.2217, 0.0201, 0.999], ["In", 0.0154, 0.6838, 0.9906], ["In", 0.2824, 0.5179, 0.9936], ["In", 0.4881, 0.2649, 0.0022], ["In", 0.7335, 0.9885, 0.0014], ["In", 0.4927, 0.7165, 0.0082], ["In", 0.7613, 0.475, 0.9958], ["O", 0.433, 0.8549, 0.8468], ["O", 0.207, 0.58, 0.7449], ["O", 0.1173, 0.7446, 0.7798], ["O", 0.216, 0.0394, 0.7294], ["O", 0.0178, 0.2663, 0.8125], ["Si", 0.1403, 0.0827, 0.5125], ["O", 0.4326, 0.7762, 0.7195], ["O", 0.0553, 0.514, 0.8986], ["O", 0.7556, 0.253, 0.913], ["O", 0.778, 0.5733, 0.7748], ["Si", 0.4631, 0.0099, 0.783], ["O", 0.5371, 0.9421, 0.7526], ["O", 0.722, 0.7219, 0.9078], ["Si", 0.7725, 0.1451, 0.5523], ["Si", 0.658, 0.2733, 0.7913], ["Si", 0.4673, 0.2328, 0.5891], ["Si", 0.3597, 0.7474, 0.8403], ["O", 0.5586, 0.9036, 0.5765], ["Si", 0.1349, 0.3237, 0.5274], ["Si", 0.1166, 0.0767, 0.88], ["O", 0.2467, 0.0585, 0.8784], ["O", 0.1681, 0.768, 0.4835], ["Al", 0.6596, 0.6338, 0.7898], ["Si", 0.0713, 0.1502, 0.8011], ["O", 0.7036, 0.8855, 0.9554], ["O", 0.3394, 0.9351, 0.6812], ["Si", 0.4748, 0.4269, 0.5337], ["O", 0.5548, 0.2773, 0.9495], ["O", 0.3746, 0.2585, 0.6202], ["Si", 0.9562, 0.967, 0.5543], ["Si", 0.5079, 0.9525, 0.8619], ["O", 0.027, 0.9525, 0.5909], ["Si", 0.1436, 0.698, 0.8222], ["O", 0.1298, 0.1072, 0.4659], ["O", 0.2783, 0.1549, 0.6738], ["O", 0.8206, 0.3098, 0.9858], ["Al", 0.7393, 0.1689, 0.8663], ["O", 0.2491, 0.0093, 0.5204], ["Si", 0.6136, 0.2685, 0.9097], ["O", 0.3519, 0.7323, 0.65], ["O", 0.2051, 0.1528, 0.7937], ["O", 0.0357, 0.6794, 0.848], ["O", 0.5171, 0.559, 0.9134], ["O", 0.6267, 0.8431, 0.6918], ["Si", 0.2936, 0.7251, 0.6069], ["O", 0.1431, 0.9907, 0.6582], ["Al", 0.0921, 0.888, 0.6282], ["Al", 0.501, 0.2201, 0.7363], ["O", 0.1348, 0.4074, 0.7795], ["O", 0.8242, 0.8393, 0.8544], ["O", 0.8141, 0.2197, 0.5158], ["O", 0.4662, 0.1029, 0.5799], ["Si", 0.2449, 0.5268, 0.5573], ["Si", 0.7446, 0.8331, 0.6695], ["O", 0.7026, 0.1284, 0.9719], ["O", 0.8613, 0.055, 0.5615], ["O", 0.3333, 0.196, 0.9282], ["Si", 0.8416, 0.9585, 0.8371], ["Si", 0.7942, 0.2104, 0.9566], ["Si", 0.4425, 0.6667, 0.9203], ["O", 0.77, 0.5255, 0.9411], ["O", 0.7769, 0.2268, 0.589], ["Si", 0.5537, 0.8284, 0.7294], ["O", 0.4746, 0.3598, 0.745], ["Si", 0.7038, 0.7873, 0.8646], ["O", 0.481, 0.1967, 0.6881], ["O", 0.9098, 0.8648, 0.4588], ["Al", 0.4542, 0.646, 0.7569], ["O", 0.8032, 0.4177, 0.5422], ["O", 0.3701, 0.5056, 0.5422], ["O", 0.6409, 0.1354, 0.4588], ["O", 0.6277, 0.8956, 0.8711], ["Si", 0.7765, 0.0739, 0.6806], ["Si", 0.497, 0.456, 0.885], ["O", 0.0263, 0.6878, 0.7157], ["O", 0.0057, 0.3824, 0.9584], ["Si", 0.2256, 0.5023, 0.7826], ["O", 0.3574, 0.3693, 0.6831], ["O", 0.6553, 0.0855, 0.5466], ["O", 0.1917, 0.804, 0.6085], ["Si", 0.0334, 0.1209, 0.938], ["O", 0.0014, 0.3465, 0.5246], ["O", 0.8549, 0.9645, 0.7932], ["O", 0.5665, 0.6952, 0.6008], ["O", 0.1658, 0.6001, 0.5303], ["Si", 0.4518, 0.4365, 0.707], ["O", 0.3787, 0.6506, 0.9612], ["Al", 0.9237, 0.0044, 0.7504], ["O", 0.5802, 0.2595, 0.6115], ["Si", 0.3316, 0.8036, 0.6881], ["O", 0.4493, 0.0195, 0.8959], ["O", 0.9153, 0.6948, 0.9436], ["Si", 0.3586, 0.0115, 0.494], ["Si", 0.2419, 0.0302, 0.6833], ["O", 0.1427, 0.1925, 0.5384], ["Si", 0.8019, 0.4593, 0.7532], ["O", 0.9072, 0.144, 0.9474], ["O", 0.7435, 0.7727, 0.6287], ["O", 0.0139, 0.1018, 0.7647], ["O", 0.6034, 0.1649, 0.8817], ["O", 0.5254, 0.0276, 0.8229], ["O", 0.7308, 0.178, 0.6603], ["Si", 0.3238, 0.3284, 0.9327], ["O", 0.3633, 0.9249, 0.4587], ["O", 0.7429, 0.229, 0.8225], ["O", 0.3455, 0.4509, 0.7876], ["O", 0.5623, 0.7403, 0.5273], ["O", 0.9804, 0.4728, 0.8297], ["Si", 0.9633, 0.7964, 0.6985], ["O", 0.5859, 0.4618, 0.5584], ["O", 0.8949, 0.8594, 0.538], ["O", 0.8638, 0.5923, 0.8774], ["Si", 0.9866, 0.563, 0.863], ["O", 0.0559, 0.0045, 0.9146], ["O", 0.6053, 0.6721, 0.4547], ["Si", 0.6502, 0.6888, 0.4979], ["Si", 0.6472, 0.7722, 0.9467], ["O", 0.4738, 0.989, 0.5165], ["O", 0.2616, 0.5979, 0.5966], ["Si", 0.4765, 0.4388, 0.7994], ["Si", 0.5409, 0.0207, 0.5549], ["Si", 0.3353, 0.0665, 0.9139], ["O", 0.2303, 0.7799, 0.8416], ["O", 0.9821, 0.8974, 0.7271], ["O", 0.1968, 0.3397, 0.4873], ["Si", 0.6905, 0.4675, 0.6732], ["O", 0.0982, 0.1346, 0.9783], ["O", 0.6067, 0.3832, 0.8871], ["O", 0.185, 0.4062, 0.56], ["O", 0.641, 0.6822, 0.9805], ["O", 0.1982, 0.5766, 0.8198], ["Si", 0.6847, 0.6589, 0.6166], ["O", 0.9731, 0.6896, 0.5027], ["O", 0.5012, 0.4307, 0.4887], ["Si", 0.0118, 0.3901, 0.7954], ["O", 0.7683, 0.9629, 0.6581], ["O", 0.3364, 0.9665, 0.7879], ["Si", 0.2769, 0.0723, 0.7676], ["O", 0.4511, 0.304, 0.5505], ["O", 0.5909, 0.7276, 0.7569], ["O", 0.2054, 0.3874, 0.9303], ["O", 0.7612, 0.7643, 0.4908], ["O", 0.3624, 0.368, 0.9762], ["O", 0.059, 0.0665, 0.8384], ["O", 0.7363, 0.3835, 0.6405], ["O", 0.8241, 0.055, 0.8657], ["O", 0.5465, 0.5432, 0.7802], ["O", 0.7473, 0.589, 0.5839], ["O", 0.4221, 0.5591, 0.7187], ["Si", 0.704, 0.2648, 0.6247], ["O", 0.7793, 0.4717, 0.7073], ["O", 0.0297, 0.0106, 0.5177], ["Si", 0.1427, 0.6948, 0.7374], ["O", 0.3946, 0.3828, 0.8993], ["O", 0.6162, 0.1805, 0.7612], ["O", 0.6631, 0.7035, 0.8334], ["O", 0.0839, 0.1926, 0.902], ["O", 0.6779, 0.5884, 0.6553], ["O", 0.2229, 0.7716, 0.7117], ["O", 0.3741, 0.6815, 0.8812], ["O", 0.0998, 0.5711, 0.4594], ["O", 0.5686, 0.4295, 0.6842], ["O", 0.7005, 0.5736, 0.5105], ["O", 0.4082, 0.1252, 0.7618], ["O", 0.5232, 0.7737, 0.928], ["O", 0.997, 0.8165, 0.6553], ["O", 0.8284, 0.7784, 0.6989], ["O", 0.4695, 0.4942, 0.8427], ["Si", 0.3734, 0.2445, 0.6663], ["Si", 0.5152, 0.7784, 0.5696], ["Si", 0.7083, 0.5064, 0.5501], ["O", 0.5472, 0.3291, 0.8102], ["O", 0.3736, 0.1331, 0.4756], ["Si", 0.1039, 0.6571, 0.494], ["Si", 0.8274, 0.625, 0.9203], ["O", 0.9246, 0.4123, 0.7613], ["O", 0.3027, 0.9916, 0.9495], ["O", 0.7167, 0.3679, 0.7669], ["O", 0.3905, 0.6958, 0.7989], ["Si", 0.894, 0.7946, 0.4982], ["O", 0.3847, 0.7667, 0.5747], ["Si", 0.8739, 0.3412, 0.5134], ["O", 0.1314, 0.5622, 0.967], ["O", 0.8623, 0.3711, 0.4676], ["O", 0.8271, 0.0745, 0.7209], ["Si", 0.0938, 0.4574, 0.938]]}, "definitions": "The barrier for holes is the channel's valence edge less the insulator's, and that for electrons is the insulator's conduction edge less the channel's. By our own rule, the glass's valence edge passes over one filled level for every 20 anions, which in oxides usually puts it 0.2 to 0.7 eV under the highest, and with nitrogen can put it further. Its conduction edge passes over up to as many empty levels that are spread over fewer than ten atoms.", "run_times": ["r²SCAN and HSE06 on the channel's crystal in our DFT code (8 atoms): 52 s on 16 vCPUs (AMD EPYC).", "melt, quench and vibrations of the glass with PET-MAD, 6 runs (118 atoms): 2,426 to 2,746 s each on 4 vCPUs (AMD EPYC).", "r²SCAN relaxation of the glass in our DFT code, 6 runs (118 atoms): 82 to 181 s each on 16 vCPUs (AMD EPYC, Intel Xeon).", "levels of the glass in our DFT code, once with HSE06 and twice with dielectric-dependent PBE0, 6 runs (118 atoms): 219 to 574 s each on 16 vCPUs (AMD EPYC, Intel Xeon).", "melt and quench of the insulator on the channel with PET-MAD, 10 runs (274 atoms): 882 to 1,905 s each on 16 vCPUs (AMD EPYC, Intel Xeon).", "r²SCAN relaxation of the stack in our DFT code, 10 runs (274 atoms): 274 to 834 s each on 16 vCPUs (AMD EPYC, Intel Xeon)."]}